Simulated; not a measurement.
{"material": "Pnma MoGe₂(001) on P6₃/mmc PtSn(10-10)", "family": "joints between two conductors", "design": {"substrate": "PtSn", "film": "MoGe2", "fit": 1}, "method": "One abrupt interface between two stoichiometric slabs in vacuum, at 0 K, with the film strained to the substrate. Indices are on the axes of each space group's standard setting. Each crystal was relaxed beforehand in r²SCAN+rVV10 in VASP. The learned potential PET-MAD ranked its faces and endings, and with D3 chose the arrangement, and but for magnetic metals and some other magnets set the film's thinning and inner displacements and each slab's far face, which DFT holds as they are. r²SCAN+rVV10 in our DFT code (PAW, 480 eV, dipole correction) relaxed up to 6 Å on each side of the interface, and the same atoms of each slab alone, for up to three pairs of endings. The values are those of the pair with the highest work of separation less the cost of its two cuts, which is the potential's less what the bare slabs gain in DFT.", "check_against_measurements": {"summary": "The works were compared with published values for 30 pairs. The 6 pairs of solid elements, whose values rest on estimated surface energies, were 0.27 J/m² off (root mean square), but the 24 of a metal on a carbide, nitride or boride, mostly measured as liquid drops and then raised by 28% (the median by which the solid metals' calculated surface energies exceed their liquids' measured surface tensions), were 1.3 J/m² too high on average, and their differences hardly beat predicting none (1.15 against 1.26 J/m²). The work functions of 41 faces, nearly all of elements, were 0.31 eV off, and 0.11 eV too low on average. Works between other compounds, and the distance, are unchecked. About a fifth of the library was added after this comparison: most of its magnets, ordered alloys and semimetals, every crystal of over 24 atoms, and those with Pr, Nd or a noble gas.", "properties": {"work of separation": {"bar": "missed, with an error in a change of 1.18 J/m², against a bar of 0.45 and 1.44 for predicting no change", "least_change_taken_as_resolved": "1.45 J/m²"}, "contact potential": {"bar": "missed, with an error in a change of 0.41 eV, against a bar of 0.30 and 0.82 for predicting no change", "least_change_taken_as_resolved": "0.45 eV"}}}, "warnings": ["Nothing tests how far the two crystals would react in time, or whether this interface could be grown. Other faces, endings or oxygen contents can give very different values."], "caution": "Some of these results are doubtful; see the notes after them.", "substrate": {"formula": "PtSn", "space_group": "P6_3/mmc", "lattice_lengths_A": [4.128, 4.128, 5.466], "face": "(10-10)", "cells_in_the_ending": 1, "outer_planes_before_relaxing": "Sn, Pt₂ at 1.2 Å, Sn at 2.4 Å", "on_the_relaxed_bare_face": "each element's outermost atom lies at a depth of 0.0 Å for Sn and 1.1 Å for Pt", "bare_work_function_eV": 4.52}, "film": {"formula": "MoGe2", "space_group": "Pnma", "lattice_lengths_A": [6.334, 3.451, 8.56], "face": "(001)", "cells_in_the_ending": 1, "outer_planes_before_relaxing": "Ge, Mo at 0.3 Å, Mo at 1.7 Å, Ge at 2.0 Å", "on_the_relaxed_bare_face": "each element's outermost atom lies at a depth of 0.0 Å for Ge and 0.2 Å for Mo", "note": "The lattice lengths are the unstrained crystal's, and the bare levels the strained film's.", "bare_work_function_eV": 4.29}, "fit": "4 cells of MoGe₂(001) on 4 of PtSn(10-10), with [010] along [1-21-3], in 90.3 Å² and 136 atoms; the film is strained by +4.3% and −1.1% in the plane and −0.4% along its normal", "values": {"work_of_separation_J_per_m2": 2.24, "shortest_distance_across_A": 2.41, "contact_potential_eV": -0.24}, "standard_errors": {}, "definitions": {"work_of_separation_J_per_m2": "The energy to part the interface into two relaxed slabs, with the film still strained.", "shortest_distance_across_A": "The shortest distance between an atom of the substrate and one of the film.", "contact_potential_eV": "The film's work function less the substrate's, on the bare faces that join."}, "search": ["the learned potential PET-MAD, with D3's dispersion, relaxed 32 placings of 2 pairs of endings, and has a work of separation of 2.19 J/m² for this one", "PtSn ends, before relaxing and in one cell of its face, in Sn, Pt₂ at 1.2 Å, Sn at 2.4 Å", "MoGe₂ ends, before relaxing and in one cell of its face, in Ge, Mo at 0.3 Å, Mo at 1.7 Å, Ge at 2.0 Å"], "other_endings": ["in the same DFT with MoGe₂ ending in Ge, Ge at 0.7 Å, Ge at 1.5 Å, Mo at 1.8 Å, which ranks 0.71 J/m² behind: contact potential +0.45 eV and work of separation 1.55 J/m², with a bare work function of 4.97 eV for MoGe₂ and Ge–Pt nearest across (its joined cell's furthest atom, of Ge, moved 2.36 Å; less sure, for a rearranged joined cell and a rearranged bare slab)"], "bonding": "shortest distance across 2.41 Å (Ge–Pt, the film's atom first); contacts within 1.17 times their covalent radii and 0.7 Å of both atoms' shortest: Ge–Pt 6.6 per nm² at 2.41–2.76 Å, Mo–Sn 7.8 per nm² at 2.62–3.13 Å, Ge–Sn 3.3 per nm² at 2.71–2.93 Å, Mo–Pt 8.9 per nm² at 2.92–3.34 Å", "structure": {"cell_A": [[4.128, 5.466, 0.0], [-12.384, 5.466, 0.0], [0.0, 0.0, 40.32]], "symbols": "Sn Pt Pt Sn Sn Pt Pt Sn Sn Pt Pt Sn Sn Pt Pt Sn Sn Pt Pt Sn Sn Pt Pt Sn Sn Pt Pt Sn Sn Pt Pt Sn Sn Pt Pt Sn Sn Pt Pt Sn Sn Pt Pt Sn Sn Pt Pt Sn Sn Pt Pt Sn Sn Pt Pt Sn Sn Pt Pt Sn Sn Pt Pt Sn Ge Ge Ge Mo Mo Ge Ge Ge Ge Mo Mo Ge Ge Ge Ge Mo Mo Ge Ge Ge Ge Mo Mo Ge Ge Ge Ge Mo Mo Ge Ge Ge Ge Mo Mo Ge Ge Ge Ge Mo Mo Ge Ge Ge Ge Mo Mo Ge Ge Ge Ge Mo Mo Ge Ge Ge Ge Mo Mo Ge Ge Ge Ge Mo Mo Ge Ge Ge Ge Mo Mo Ge", "substrate_atoms": 64, "positions_from_the_learned_potential_A": [[-8.26, 6.84, 7.08], [-6.2, 5.45, 8.14], [-6.2, 8.22, 8.14], [-8.26, 4.1, 9.27], [-6.19, 6.84, 10.47], [-8.26, 5.47, 11.65], [-8.26, 8.2, 11.65], [-6.19, 9.57, 12.83], [-8.26, 6.83, 14.02], [-6.22, 5.48, 15.17], [-6.21, 8.21, 15.24], [-8.3, 4.14, 16.49], [-6.5, 6.72, 17.56], [-8.39, 5.24, 19.0], [-8.29, 8.23, 18.91], [-4.53, 8.0, 19.61], [-4.13, 6.84, 7.08], [-2.07, 5.45, 8.14], [-6.2, 2.76, 8.14], [-4.13, 4.1, 9.27], [-2.06, 6.84, 10.47], [-4.13, 5.47, 11.65], [-4.13, 8.2, 11.65], [-6.19, 4.1, 12.83], [-4.13, 6.83, 14.02], [-2.04, 5.45, 15.15], [-6.26, 2.77, 15.14], [-4.14, 4.04, 16.28], [-1.89, 6.91, 17.36], [-4.17, 5.68, 18.35], [-2.16, 6.87, 19.98], [-5.95, 4.6, 20.07], [-0.0, 1.37, 7.08], [-10.32, 5.45, 8.14], [2.06, 2.76, 8.14], [-8.26, 9.57, 9.27], [-10.32, 6.84, 10.47], [4.13, 5.47, 11.65], [-0.0, 2.73, 11.65], [2.06, 4.1, 12.83], [0.0, 1.37, 14.02], [-10.36, 5.46, 15.23], [-10.29, 8.19, 15.21], [-8.23, 9.55, 16.57], [-10.26, 6.78, 17.64], [-11.67, 5.52, 19.66], [0.1, 2.64, 18.78], [2.11, 4.29, 20.01], [-0.0, 6.84, 7.08], [2.06, 5.45, 8.14], [-2.07, 2.76, 8.14], [-0.0, 4.1, 9.27], [-2.06, 1.37, 10.47], [-0.0, 5.47, 11.65], [-4.13, 2.73, 11.65], [-2.06, 4.1, 12.83], [0.0, 6.83, 14.02], [2.14, 5.44, 15.27], [-2.04, 2.72, 15.18], [0.05, 4.07, 16.39], [-1.91, 1.4, 17.59], [0.19, 5.57, 18.63], [-4.17, 2.84, 18.77], [-1.99, 4.18, 19.27], [-8.34, 9.63, 33.24], [-0.75, 5.85, 32.54], [1.89, 5.84, 31.47], [2.43, 3.25, 31.31], [-0.21, 5.32, 29.98], [-8.01, 9.35, 29.66], [1.78, 3.75, 28.88], [1.43, 6.21, 28.15], [-1.17, 6.09, 27.41], [3.41, 4.65, 27.07], [0.85, 6.69, 25.71], [1.42, 4.03, 25.37], [-8.38, 9.62, 24.61], [-0.75, 5.76, 23.91], [1.85, 5.88, 23.06], [2.39, 3.27, 22.78], [-0.11, 5.24, 21.5], [-7.87, 9.19, 21.37], [-3.18, 5.53, 33.24], [-7.97, 7.21, 32.54], [-5.34, 7.21, 31.47], [-4.8, 4.62, 31.31], [-7.43, 6.69, 29.98], [-2.85, 5.25, 29.66], [-5.44, 5.12, 28.88], [-5.79, 7.57, 28.15], [-8.4, 7.46, 27.41], [-3.81, 6.01, 27.07], [-6.41, 8.06, 25.72], [-5.82, 5.42, 25.36], [-3.22, 5.54, 24.63], [-8.01, 7.16, 23.86], [-5.45, 7.33, 22.97], [-4.92, 4.62, 22.83], [-7.47, 6.69, 21.39], [-2.73, 5.13, 21.7], [-10.41, 6.9, 33.24], [-2.81, 3.12, 32.54], [-0.18, 3.11, 31.47], [0.36, 0.52, 31.31], [-2.27, 2.59, 29.98], [-10.07, 6.61, 29.66], [-0.28, 1.02, 28.88], [-0.63, 3.47, 28.15], [-3.24, 3.36, 27.41], [1.35, 1.91, 27.07], [-1.22, 3.95, 25.71], [-0.64, 1.3, 25.35], [-10.44, 6.89, 24.6], [-2.83, 3.04, 23.91], [-0.22, 3.14, 23.02], [0.34, 0.51, 22.79], [-2.23, 2.55, 21.48], [-10.04, 6.61, 21.18], [-5.25, 2.8, 33.24], [-10.04, 4.48, 32.54], [-7.4, 4.47, 31.47], [-2.73, 7.35, 31.31], [-5.37, 9.42, 29.98], [-4.91, 2.51, 29.66], [-3.38, 7.85, 28.88], [-7.86, 4.84, 28.15], [-10.46, 4.72, 27.41], [-5.88, 3.28, 27.07], [-8.46, 5.35, 25.72], [-3.76, 8.15, 25.36], [-5.28, 2.77, 24.63], [-5.96, 9.9, 23.93], [-7.55, 4.59, 23.09], [-2.81, 7.41, 22.85], [-5.41, 9.58, 21.5], [-4.69, 2.36, 21.51]], "relaxed_positions_A": [[-8.26, 6.84, 7.08], [-6.2, 5.45, 8.14], [-6.2, 8.22, 8.14], [-8.26, 4.1, 9.27], [-6.19, 6.84, 10.47], [-8.26, 5.47, 11.65], [-8.26, 8.2, 11.65], [-6.19, 9.57, 12.83], [-8.26, 6.83, 14.02], [-6.21, 5.48, 15.19], [-6.21, 8.21, 15.23], [-8.3, 4.13, 16.51], [-6.56, 6.71, 17.56], [-8.4, 5.2, 19.05], [-8.29, 8.28, 18.87], [-4.59, 7.97, 19.62], [-4.13, 6.84, 7.08], [-2.07, 5.45, 8.14], [-6.2, 2.76, 8.14], [-4.13, 4.1, 9.27], [-2.06, 6.84, 10.47], [-4.13, 5.47, 11.65], [-4.13, 8.2, 11.65], [-6.19, 4.1, 12.83], [-4.13, 6.83, 14.02], [-2.03, 5.45, 15.16], [-6.28, 2.77, 15.14], [-4.14, 3.99, 16.27], [-1.9, 6.92, 17.38], [-4.18, 5.71, 18.29], [-2.21, 6.87, 20.0], [-5.92, 4.64, 20.07], [-0.0, 1.37, 7.08], [-10.32, 5.45, 8.14], [2.06, 2.76, 8.14], [-8.26, 9.57, 9.27], [-10.32, 6.84, 10.47], [4.13, 5.47, 11.65], [-0.0, 2.73, 11.65], [2.06, 4.1, 12.83], [0.0, 1.37, 14.02], [-10.35, 5.47, 15.23], [-10.28, 8.18, 15.25], [-8.23, 9.57, 16.54], [-10.27, 6.76, 17.68], [-11.73, 5.6, 19.72], [0.09, 2.68, 18.8], [2.08, 4.29, 20.02], [-0.0, 6.84, 7.08], [2.06, 5.45, 8.14], [-2.07, 2.76, 8.14], [-0.0, 4.1, 9.27], [-2.06, 1.37, 10.47], [-0.0, 5.47, 11.65], [-4.13, 2.73, 11.65], [-2.06, 4.1, 12.83], [0.0, 6.83, 14.02], [2.13, 5.45, 15.25], [-2.04, 2.72, 15.16], [0.05, 4.04, 16.38], [-1.9, 1.4, 17.59], [0.18, 5.56, 18.61], [-4.19, 2.83, 18.8], [-2.02, 4.19, 19.25], [-8.33, 9.63, 33.23], [-0.74, 5.84, 32.53], [1.9, 5.83, 31.46], [2.43, 3.24, 31.3], [-0.2, 5.31, 29.98], [-8.0, 9.34, 29.65], [1.79, 3.74, 28.87], [1.44, 6.2, 28.15], [-1.17, 6.08, 27.4], [3.42, 4.64, 27.07], [0.86, 6.67, 25.7], [1.42, 4.03, 25.37], [-8.38, 9.62, 24.6], [-0.75, 5.77, 23.91], [1.84, 5.87, 23.09], [2.4, 3.26, 22.78], [-0.12, 5.25, 21.5], [-7.88, 9.2, 21.34], [-3.17, 5.53, 33.23], [-7.96, 7.21, 32.53], [-5.33, 7.2, 31.46], [-4.79, 4.61, 31.3], [-7.42, 6.68, 29.98], [-2.84, 5.24, 29.65], [-5.43, 5.11, 28.87], [-5.79, 7.57, 28.15], [-8.39, 7.45, 27.4], [-3.8, 6.0, 27.07], [-6.39, 8.05, 25.7], [-5.82, 5.41, 25.36], [-3.21, 5.54, 24.63], [-8.01, 7.15, 23.87], [-5.44, 7.32, 23.06], [-4.91, 4.61, 22.85], [-7.45, 6.69, 21.41], [-2.73, 5.12, 21.7], [-10.4, 6.89, 33.23], [-2.8, 3.11, 32.53], [-0.17, 3.1, 31.46], [0.37, 0.51, 31.3], [-2.26, 2.58, 29.98], [-10.06, 6.61, 29.65], [-0.27, 1.01, 28.87], [-0.63, 3.47, 28.15], [-3.23, 3.35, 27.4], [1.36, 1.9, 27.07], [-1.21, 3.94, 25.7], [-0.64, 1.3, 25.36], [-10.44, 6.89, 24.6], [-2.83, 3.04, 23.92], [-0.22, 3.17, 23.08], [0.34, 0.52, 22.79], [-2.24, 2.58, 21.5], [-10.02, 6.6, 21.21], [-5.24, 2.79, 33.23], [-10.03, 4.47, 32.53], [-7.39, 4.47, 31.46], [-2.73, 7.34, 31.3], [-5.36, 9.41, 29.98], [-4.9, 2.51, 29.65], [-3.37, 7.84, 28.87], [-7.85, 4.83, 28.15], [-10.45, 4.72, 27.4], [-5.87, 3.27, 27.07], [-8.45, 5.33, 25.71], [-3.76, 8.15, 25.37], [-5.29, 2.78, 24.63], [-5.96, 9.9, 23.95], [-7.53, 4.59, 23.13], [-2.79, 7.39, 22.86], [-5.42, 9.57, 21.52], [-4.7, 2.38, 21.47]], "largest_force_eV_per_A": 0.018}, "notes_on_the_results": {"warnings": ["The joined cell has rearranged, moving an atom of Pt in PtSn by 2.6 Å, and another search could end elsewhere."]}, "run_times": ["structure search with the learned potential PET-MAD and D3 (136 atoms): 323 s on 16 vCPUs (AMD EPYC).", "r²SCAN+rVV10 relaxation of a slab in our DFT code, 5 runs (64 to 136 atoms): 174 to 967 s each on 16 vCPUs (AMD EPYC, Intel Xeon).", "r²SCAN+rVV10 single point of a slab in our DFT code, 2 runs (136 atoms): 319 to 406 s each on 60 vCPUs (Intel Xeon).", "r²SCAN+rVV10 single point of a slab in our DFT code, 3 runs (64 to 72 atoms): 125 to 180 s each on 16 vCPUs (AMD EPYC)."]}